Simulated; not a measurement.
{"material": "Pm-3n Nb₃Sn(100) on Pm-3m LaMg(100)", "family": "joints between two conductors", "design": {"substrate": "LaMg", "film": "Nb3Sn", "fit": 1}, "method": "One abrupt interface between two stoichiometric slabs in vacuum, at 0 K, with the film strained to the substrate. Indices are on the axes of each space group's standard setting. Each crystal was relaxed beforehand in r²SCAN+rVV10 in VASP. The learned potential PET-MAD ranked its faces and endings, and with D3 chose the arrangement, and but for magnetic metals and some other magnets set the film's thinning and inner displacements and each slab's far face, which DFT holds as they are. r²SCAN+rVV10 in our DFT code (PAW, 480 eV, dipole correction) relaxed up to 6 Å on each side of the interface, and the same atoms of each slab alone, for up to three pairs of endings. The values are those of the pair with the highest work of separation less the cost of its two cuts, which is the potential's less what the bare slabs gain in DFT.", "check_against_measurements": {"summary": "The works were compared with published values for 30 pairs. The 6 pairs of solid elements, whose values rest on estimated surface energies, were 0.27 J/m² off (root mean square), but the 24 of a metal on a carbide, nitride or boride, mostly measured as liquid drops and then raised by 28% (the median by which the solid metals' calculated surface energies exceed their liquids' measured surface tensions), were 1.3 J/m² too high on average, and their differences hardly beat predicting none (1.15 against 1.26 J/m²). The work functions of 41 faces, nearly all of elements, were 0.31 eV off, and 0.11 eV too low on average. Works between other compounds, and the distance, are unchecked. About a fifth of the library was added after this comparison: most of its magnets, ordered alloys and semimetals, every crystal of over 24 atoms, and those with Pr, Nd or a noble gas.", "properties": {"work of separation": {"bar": "missed, with an error in a change of 1.18 J/m², against a bar of 0.45 and 1.44 for predicting no change", "least_change_taken_as_resolved": "1.45 J/m²"}, "contact potential": {"bar": "missed, with an error in a change of 0.41 eV, against a bar of 0.30 and 0.82 for predicting no change", "least_change_taken_as_resolved": "0.45 eV"}}}, "warnings": ["Nothing tests how far the two crystals would react in time, or whether this interface could be grown. Other faces, endings or oxygen contents can give very different values."], "substrate": {"formula": "LaMg", "space_group": "Pm-3m", "lattice_lengths_A": [3.963, 3.963, 3.963], "face": "(100)", "cells_in_the_ending": 1, "outer_planes_before_relaxing": "La, Mg at 2.0 Å", "on_the_relaxed_bare_face": "each element's outermost atom lies at a depth of 0.0 Å for La and 1.9 Å for Mg", "bare_work_function_eV": 2.51}, "film": {"formula": "Nb3Sn", "space_group": "Pm-3n", "lattice_lengths_A": [5.291, 5.291, 5.291], "face": "(100)", "cells_in_the_ending": 1, "outer_planes_before_relaxing": "Nb, Nb₂Sn at 1.3 Å, Nb at 2.6 Å", "on_the_relaxed_bare_face": "each element's outermost atom lies at a depth of 0.0 Å for Nb and 1.0 Å for Sn", "note": "The lattice lengths are the unstrained crystal's, and the bare levels the strained film's.", "bare_work_function_eV": 3.68}, "fit": "5 cells of Nb₃Sn(100) on 9 of LaMg(100), with [02-1] along [010], in 141.4 Å² and 154 atoms; the film is strained by +0.5% and +0.5% in the plane and −0.3% along its normal", "values": {"work_of_separation_J_per_m2": 2.47, "shortest_distance_across_A": 2.64, "contact_potential_eV": 1.17}, "standard_errors": {"work_of_separation_J_per_m2": 0.11, "contact_potential_eV": 0.49, "shortest_distance_across_A": 0.04}, "definitions": {"work_of_separation_J_per_m2": "The energy to part the interface into two relaxed slabs, with the film still strained.", "shortest_distance_across_A": "The shortest distance between an atom of the substrate and one of the film.", "contact_potential_eV": "The film's work function less the substrate's, on the bare faces that join.", "standard_errors": "Rough allowances for tied endings, a field in a slab, charge in r²SCAN's bands or a semimetal's gap on the k-mesh. They aren't statistical, and leave out the method's own error."}, "search": ["the learned potential PET-MAD, with D3's dispersion, relaxed 32 placings of 4 pairs of endings, and has a work of separation of 2.56 J/m² for this one", "LaMg ends, before relaxing and in one cell of its face, in La, Mg at 2.0 Å", "Nb₃Sn ends, before relaxing and in one cell of its face, in Nb, Nb₂Sn at 1.3 Å, Nb at 2.6 Å"], "other_endings": ["in the same DFT with LaMg ending in Mg, La at 2.0 Å, which ranks 0.20 J/m² behind: contact potential +0.18 eV and work of separation 2.26 J/m², with a bare work function of 3.50 eV for LaMg and Nb–La nearest across (its joined cell's furthest atom, of Nb, moved 2.33 Å; less sure, for a rearranged joined cell, a slab that may have changed form and an unsettled relaxation)", "in the same DFT with Nb₃Sn ending in Nb₂Sn, Nb at 1.3 Å, Nb₂Sn at 2.6 Å, which ranks 0.27 J/m² behind: contact potential +1.65 eV and work of separation 2.24 J/m², with a bare work function of 4.16 eV for Nb₃Sn and Nb–La nearest across (its joined cell's furthest atom, of La, moved 1.42 Å; less sure, for a rearranged joined cell and a slab that may have changed form)", "another pair of endings ties with the first, in this ranking or in the potential's alone, so its values could have come first"], "bonding": "shortest distance across 2.64 Å (Nb–La, the film's atom first); contacts within 1.17 times their covalent radii and 0.7 Å of both atoms' shortest: Nb–La 15.6 per nm² at 2.64–3.92 Å, Sn–La 4.2 per nm² at 3.15–3.88 Å, Nb–Mg 0.7 per nm² at 3.45 Å", "structure": {"cell_A": [[11.89, 0.0, 0.0], [0.0, 11.89, 0.0], [0.0, 0.0, 38.4]], "symbols": "Mg La Mg La Mg La Mg La Mg La Mg La Mg La Mg La Mg La Mg La Mg La Mg La Mg La Mg La Mg La Mg La Mg La Mg La Mg La Mg La Mg La Mg La Mg La Mg La Mg La Mg La Mg La Nb Nb Sn Nb Nb Nb Sn Nb Nb Nb Sn Nb Nb Nb Sn Nb Nb Nb Sn Nb Nb Nb Sn Nb Nb Nb Sn Nb Nb Nb Sn Nb Nb Nb Sn Nb Nb Nb Sn Nb Nb Nb Sn Nb Nb Nb Sn Nb Nb Nb Sn Nb Nb Nb Sn Nb Nb Nb Sn Nb Nb Nb Sn Nb Nb Nb Sn Nb Nb Nb Sn Nb Nb Nb Sn Nb Nb Nb Sn Nb Nb Nb Sn Nb Nb Nb Sn Nb Nb Nb Sn Nb Nb Nb Sn Nb Nb Nb Sn Nb", "substrate_atoms": 54, "positions_from_the_learned_potential_A": [[1.98, 1.97, 7.48], [0.0, 11.89, 9.45], [1.98, 1.98, 11.44], [0.06, 11.73, 13.44], [1.92, 1.84, 15.52], [11.8, 11.47, 17.26], [1.98, 5.94, 7.48], [0.0, 3.96, 9.45], [1.98, 5.94, 11.44], [0.04, 3.96, 13.36], [1.95, 6.06, 15.2], [0.23, 4.1, 17.34], [1.98, 9.9, 7.48], [0.0, 7.92, 9.45], [1.98, 9.91, 11.44], [11.89, 8.07, 13.43], [2.29, 9.77, 15.59], [11.69, 8.19, 17.19], [5.95, 1.97, 7.48], [3.96, 11.89, 9.45], [5.95, 1.98, 11.44], [4.01, 0.02, 13.47], [5.76, 2.22, 15.53], [4.18, 11.88, 17.53], [5.95, 5.94, 7.48], [3.96, 3.96, 9.45], [5.95, 5.94, 11.44], [3.87, 3.94, 13.4], [5.9, 5.88, 15.3], [3.78, 4.09, 17.42], [5.95, 9.9, 7.48], [3.96, 7.92, 9.45], [5.95, 9.91, 11.44], [4.0, 7.94, 13.35], [5.99, 9.82, 15.42], [3.89, 7.44, 17.59], [9.91, 1.97, 7.48], [7.93, 11.89, 9.45], [9.91, 1.98, 11.44], [7.83, 0.14, 13.43], [10.17, 1.98, 15.29], [7.91, 0.43, 17.23], [9.91, 5.94, 7.48], [7.93, 3.96, 9.45], [9.91, 5.94, 11.44], [7.94, 3.91, 13.44], [10.01, 5.97, 15.38], [8.11, 4.0, 17.18], [9.91, 9.9, 7.48], [7.93, 7.92, 9.45], [9.91, 9.91, 11.44], [7.92, 7.85, 13.39], [9.57, 9.96, 15.3], [7.84, 7.85, 17.45], [8.07, 7.67, 30.61], [5.56, 6.42, 30.61], [8.0, 4.66, 30.92], [10.38, 5.86, 29.6], [7.4, 5.87, 28.24], [8.6, 3.47, 28.23], [9.19, 8.24, 28.08], [10.38, 5.86, 26.88], [8.0, 7.64, 25.55], [5.63, 6.45, 25.55], [8.0, 4.67, 25.55], [10.37, 5.86, 24.24], [7.38, 5.87, 22.92], [8.59, 3.47, 22.92], [9.2, 8.23, 22.96], [10.4, 5.88, 21.56], [7.92, 7.65, 20.43], [5.59, 6.31, 20.28], [8.0, 4.68, 20.3], [10.34, 5.94, 19.08], [10.45, 2.91, 30.61], [7.94, 1.66, 30.61], [10.38, 11.8, 30.92], [0.86, 1.1, 29.6], [9.78, 1.11, 28.24], [10.98, 10.61, 28.23], [11.57, 3.48, 28.08], [0.86, 1.1, 26.88], [10.37, 2.88, 25.55], [8.0, 1.7, 25.55], [10.38, 11.8, 25.55], [0.86, 1.12, 24.25], [9.78, 1.11, 22.9], [10.95, 10.61, 22.9], [11.55, 3.49, 22.94], [0.88, 1.14, 21.59], [10.44, 2.98, 20.23], [8.02, 1.71, 20.39], [10.34, 11.87, 20.19], [0.93, 1.29, 19.09], [3.31, 5.29, 30.61], [0.8, 4.04, 30.61], [3.24, 2.29, 30.92], [5.62, 3.48, 29.6], [2.64, 3.49, 28.24], [3.84, 1.09, 28.23], [4.43, 5.86, 28.08], [5.62, 3.48, 26.88], [3.24, 5.26, 25.55], [0.87, 4.08, 25.55], [3.24, 2.29, 25.55], [5.62, 3.48, 24.25], [2.64, 3.5, 22.9], [3.85, 1.09, 22.92], [4.44, 5.87, 22.96], [5.63, 3.5, 21.57], [3.3, 5.24, 20.41], [0.9, 4.04, 20.37], [3.36, 2.3, 20.2], [5.99, 2.89, 18.95], [5.69, 0.54, 30.61], [3.18, 11.17, 30.61], [5.62, 9.42, 30.92], [8.0, 10.61, 29.6], [5.02, 10.62, 28.24], [6.22, 8.23, 28.23], [6.81, 1.1, 28.08], [8.0, 10.61, 26.88], [5.62, 0.5, 25.55], [3.25, 11.21, 25.55], [5.62, 9.42, 25.55], [8.0, 10.61, 24.25], [5.03, 10.58, 22.86], [6.19, 8.25, 22.84], [6.81, 1.1, 22.97], [7.97, 10.58, 21.57], [5.75, 0.46, 20.36], [3.21, 11.32, 20.53], [5.47, 9.39, 19.97], [8.03, 10.44, 19.07], [0.94, 10.05, 30.61], [10.32, 8.8, 30.61], [0.87, 7.04, 30.92], [3.24, 8.23, 29.6], [0.27, 8.24, 28.24], [1.46, 5.85, 28.23], [2.05, 10.61, 28.08], [3.24, 8.23, 26.88], [0.86, 10.02, 25.55], [10.38, 8.83, 25.55], [0.87, 7.05, 25.55], [3.25, 8.22, 24.21], [0.28, 8.22, 22.88], [1.47, 5.89, 22.85], [2.05, 10.59, 23.01], [3.24, 8.21, 21.4], [0.72, 10.1, 20.48], [10.27, 8.77, 20.27], [0.96, 7.06, 20.05], [2.5, 9.47, 18.82]], "relaxed_positions_A": [[1.98, 1.97, 7.48], [0.0, 11.89, 9.45], [1.98, 1.98, 11.44], [0.05, 11.8, 13.43], [1.83, 1.92, 15.54], [11.92, 11.45, 17.32], [1.98, 5.94, 7.48], [0.0, 3.96, 9.45], [1.98, 5.94, 11.44], [0.04, 3.98, 13.35], [2.02, 6.04, 15.21], [0.04, 4.18, 17.39], [1.98, 9.9, 7.48], [0.0, 7.92, 9.45], [1.98, 9.91, 11.44], [11.87, 7.97, 13.39], [2.3, 9.7, 15.56], [11.84, 8.03, 17.27], [5.95, 1.97, 7.48], [3.96, 11.89, 9.45], [5.95, 1.98, 11.44], [3.95, 0.03, 13.46], [5.85, 2.12, 15.48], [4.05, 11.87, 17.52], [5.95, 5.94, 7.48], [3.96, 3.96, 9.45], [5.95, 5.94, 11.44], [3.92, 3.91, 13.38], [5.91, 5.87, 15.15], [3.8, 4.01, 17.38], [5.95, 9.9, 7.48], [3.96, 7.92, 9.45], [5.95, 9.91, 11.44], [4.01, 7.95, 13.32], [6.0, 9.92, 15.39], [4.24, 7.53, 17.5], [9.91, 1.97, 7.48], [7.93, 11.89, 9.45], [9.91, 1.98, 11.44], [7.88, 0.09, 13.42], [10.11, 2.02, 15.3], [8.0, 0.4, 17.33], [9.91, 5.94, 7.48], [7.93, 3.96, 9.45], [9.91, 5.94, 11.44], [7.97, 3.92, 13.39], [9.98, 5.93, 15.3], [7.9, 4.16, 17.3], [9.91, 9.9, 7.48], [7.93, 7.92, 9.45], [9.91, 9.91, 11.44], [7.94, 7.91, 13.37], [9.7, 9.98, 15.3], [7.98, 7.86, 17.25], [8.0, 7.64, 30.7], [5.49, 6.39, 30.7], [7.93, 4.63, 31.01], [10.31, 5.82, 29.68], [7.33, 5.83, 28.32], [8.53, 3.44, 28.32], [9.12, 8.2, 28.17], [10.31, 5.82, 26.97], [7.93, 7.61, 25.63], [5.56, 6.42, 25.64], [7.93, 4.64, 25.64], [10.31, 5.84, 24.34], [7.34, 5.83, 23.0], [8.51, 3.41, 23.02], [9.13, 8.21, 23.01], [10.31, 5.83, 21.66], [7.88, 7.57, 20.44], [5.51, 6.32, 20.42], [7.91, 4.6, 20.42], [10.2, 5.93, 19.19], [10.38, 2.88, 30.7], [7.87, 1.63, 30.7], [10.31, 11.77, 31.01], [0.8, 1.07, 29.68], [9.71, 1.08, 28.32], [10.91, 10.57, 28.32], [11.5, 3.45, 28.17], [0.8, 1.07, 26.97], [10.31, 2.85, 25.63], [7.94, 1.66, 25.64], [10.31, 11.77, 25.64], [0.79, 1.09, 24.35], [9.75, 1.08, 22.98], [10.87, 10.59, 22.98], [11.49, 3.46, 23.02], [0.82, 1.13, 21.65], [10.36, 2.91, 20.34], [7.96, 1.64, 20.51], [10.31, 11.82, 20.26], [0.71, 1.5, 19.1], [3.25, 5.26, 30.7], [0.74, 4.01, 30.7], [3.18, 2.25, 31.01], [5.55, 3.45, 29.68], [2.58, 3.46, 28.32], [3.78, 1.06, 28.32], [4.37, 5.83, 28.17], [5.55, 3.45, 26.97], [3.17, 5.23, 25.63], [0.8, 4.04, 25.64], [3.18, 2.26, 25.64], [5.56, 3.43, 24.33], [2.59, 3.46, 22.97], [3.78, 1.08, 22.98], [4.37, 5.83, 23.05], [5.53, 3.45, 21.66], [3.23, 5.3, 20.44], [0.84, 4.06, 20.45], [3.25, 2.27, 20.27], [5.96, 2.74, 19.04], [5.63, 0.5, 30.7], [3.12, 11.14, 30.7], [5.56, 9.39, 31.01], [7.93, 10.58, 29.68], [4.96, 10.59, 28.32], [6.15, 8.2, 28.32], [6.74, 1.07, 28.17], [7.93, 10.58, 26.97], [5.55, 0.47, 25.63], [3.18, 11.18, 25.64], [5.56, 9.39, 25.64], [7.94, 10.56, 24.34], [4.97, 10.56, 22.97], [6.13, 8.21, 22.93], [6.75, 1.05, 23.06], [7.91, 10.55, 21.62], [5.62, 0.5, 20.46], [3.12, 11.23, 20.54], [5.47, 9.41, 20.17], [8.06, 10.33, 19.09], [0.87, 10.02, 30.7], [10.25, 8.76, 30.7], [0.8, 7.01, 31.01], [3.18, 8.2, 29.68], [0.2, 8.21, 28.32], [1.4, 5.82, 28.32], [1.99, 10.58, 28.17], [3.18, 8.2, 26.97], [0.8, 9.98, 25.63], [10.32, 8.8, 25.64], [0.8, 7.01, 25.64], [3.18, 8.21, 24.31], [0.21, 8.22, 22.99], [1.39, 5.86, 22.96], [1.98, 10.58, 23.08], [3.2, 8.18, 21.57], [0.72, 10.05, 20.53], [10.21, 8.76, 20.31], [0.81, 7.06, 20.28], [2.58, 9.21, 18.96]], "largest_force_eV_per_A": 0.032}, "run_times": ["structure search with the learned potential PET-MAD and D3 (154 atoms): 466 s on 16 vCPUs (AMD EPYC).", "r²SCAN+rVV10 relaxation of a slab in our DFT code, 4 runs (100 to 154 atoms): 119 to 1,790 s each on 16 vCPUs (Intel Xeon).", "r²SCAN+rVV10 single point of a slab in our DFT code, 2 runs (154 atoms): 338 to 531 s each on 60 vCPUs (AMD EPYC, Intel Xeon).", "r²SCAN+rVV10 relaxation of a slab in our DFT code, 5 runs (54 to 154 atoms): 108 to 6,268 s each on 16 vCPUs (Intel Xeon).", "r²SCAN+rVV10 single point of a slab in our DFT code, 2 runs (54 atoms): 540 to 871 s each on 16 vCPUs (Intel Xeon).", "r²SCAN+rVV10 single point of a slab in our DFT code, 2 runs (100 atoms): 386 to 475 s each on 16 vCPUs (Intel Xeon).", "r²SCAN+rVV10 single point of a slab in our DFT code (154 atoms): 1,775 s on 60 vCPUs (Intel Xeon)."]}